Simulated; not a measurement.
{"formula": "Bi8Te9", "space_group": "R-3m", "property": "pair of antisites", "of": {"defect": "Bi and Te on each other's sites", "charge": 0}, "method": {"name": "r²SCAN+rVV10 supercell, relaxed in a fixed cell", "program": "dft", "known_error": "It wasn't checked against measurement; in seven tests a larger cell changed it by up to 0.34 eV, and may change it by more where the two atoms aren't neighbours or leave their sites."}, "notes": ["Two nearby atoms of unlike elements, from among Bi and Te, were exchanged in a supercell of 136 atoms that repeats every 11.7 Å, and all atoms were relaxed in the fixed cell.", "An element's sites are numbered in the order in which the structure lists them.", "The values leave out spin–orbit coupling."], "caution": "The crystal's structure or ground state is in some doubt; see the notes after the results.", "values": {"energy_to_exchange_two_nearby_atoms_eV": 0.13}, "structure": {"cell": {"a": 4.415, "c": 105.605}, "sites": [["Bi", "6c", 0, 0, 0.1176], ["Bi", "6c", 0, 0, 0.1745], ["Bi", "6c", 0, 0, 0.3526], ["Bi", "6c", 0, 0, 0.4126], ["Te", "3a", 0, 0, 0], ["Te", "6c", 0, 0, 0.0632], ["Te", "6c", 0, 0, 0.2348], ["Te", "6c", 0, 0, 0.298], ["Te", "6c", 0, 0, 0.4672]], "relaxed_in": "r²SCAN+rVV10", "starting_structure": "a calculated one from the Materials Project"}, "ground_state": {"method": "r²SCAN+rVV10", "program": "dft", "energy_above_hull_meV_per_atom": 1, "magnetic_order": "none"}, "notes_on_the_results": {"notes": ["The cheapest pair is Bi2–Te5 (3.67 Å), whose exchange takes 0.13 eV.", "The mean distance to the atoms that were nearest to each site goes from 3.04 to 3.00 Å with Te on Bi2's site and from 3.07 to 3.08 Å with Bi on Te5's site.", "A learned potential (PET-OMat) gave DFT its first guesses, and found no other low minimum by pushing the atoms around this pair, leaving aside any in which it goes back. Also relaxed: Bi2–Te3 (6.37 Å), 0.40 eV higher; Bi4–Te2 (3.06 Å), 1.19 eV higher; Bi3–Te4 (3.07 Å), 1.23 eV higher. The calculation didn't finish for Bi1–Te5 (3.07 Å), which might be lower. Further pairs were relaxed only with that potential, which puts Bi1–Te2 (5.75 Å), Bi3–Te2 (5.30 Å), Bi4–Te5 (5.77 Å) and 4 more higher, though it can misrank them.", "The remaining notes are on the crystal's structure and ground state.", "The ground state's bands, in r²SCAN+rVV10, touch or overlap only slightly, and that functional can close a real gap.", "Spin–orbit coupling takes the ground state's density of states at the Fermi level from 0.01 to 0.07 per eV per atom."]}, "run_times": {"this_property": ["The learned potential PET-OMat, relaxations of a supercell with an antisite pair (136 atoms, 12 defect positions): 70 s on 16 vCPUs (Intel Xeon).", "r²SCAN+rVV10 relaxation in a fixed cell, 5 runs (136 atoms, 4 k-points): from 79 min to 4.6 h (both of those: 5 steps) on 16 vCPUs, summing to 15 h.", "r²SCAN+rVV10 single point, 9 runs (136 atoms): from 13 min (4 k-points, spin-polarised) to 39 min (15 k-points) on 32 vCPUs, summing to 3.2 h.", "r²SCAN+rVV10 single point (17 atoms, 120 k-points): 50 s on 16 vCPUs (Intel Xeon).", "r²SCAN+rVV10 single point (17 atoms, 32 k-points): 50 s on 4 vCPUs (Intel Xeon).", "r²SCAN+rVV10 relaxation in a fixed cell, unfinished (136 atoms, 4 k-points): 5.0 h on 16 vCPUs (AMD EPYC).", "Together these used 417 vCPU-hours.", "Its runs, timed or not, include those on the perfect crystal."]}}